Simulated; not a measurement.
{"formula": "SiSeS", "space_group": "Cmmm", "property": "point defect", "of": {"defect": "Al on Si's site"}, "method": {"name": "DD-RSH-CAM supercell at one k-point, with the atoms held where r²SCAN+rVV10 left them after a search in PBEsol, and corrected for its size", "program": "VASP 6.6.1, with our DFT code for the band gap and the permittivities, and pydefect 0.10.1 for the correction", "known_error": "Four deep acceptors' levels were 0.4 to 1.2 eV deeper than measured."}, "notes": ["Charges from +1 to −1 were calculated, in a supercell of 48 atoms whose images lie 11.0 Å apart. There, at one mean-value k-point, away from Γ, VASP relaxed eight defect structures with PBEsol, and then, with r²SCAN+rVV10, the best at each charge that the defect held. A relaxation stops, often at its first step in the second functional, once it is predicted to gain under 4 meV more in the first or 8 meV in the second, and that gain is counted. One that runs out of steps may have up to 50 meV left. The size correction (after Kumagai and Oba) uses a static permittivity of 3.8 to 8.2 by axis.", "Only the nearest neighbours are listed, so longer bonds may be left out.", "The remaining notes are on the crystal's structure and ground state.", "The gap in r²SCAN+rVV10 is typically 20 to 30% too narrow, by our tests."], "structure": {"cell": {"a": 9.968, "b": 8.499, "c": 3.508}, "sites": [["Si", "4g", 0.139, 0, 0], ["Se", "4h", 0.2869, 0, 0.5], ["S", "4i", 0, 0.1907, 0]], "relaxed_in": "r²SCAN+rVV10", "starting_structure": "a calculated one from the Alexandria database"}, "values": {"host_band_gap_eV": 3.8, "stable_charges": [0, -1], "further_charges_may_be_stable": true, "transition_levels": [{"charges": "0/-1", "above_valence_band_eV": 1.12, "below_conduction_band_eV": 2.68}]}, "ground_state": {"method": "r²SCAN+rVV10", "program": "our DFT code", "energy_above_hull_meV_per_atom": 16, "magnetic_order": "none"}, "notes_on_the_results": {"notes": ["VASP then ran DD-RSH-CAM on three of the defect's structures and on the perfect cell, with the atoms held. Those are the states that were stable in r²SCAN or might become so, and the hybrid hasn't tested any other charge. The valence-band top is the perfect cell's highest level, moved by r²SCAN's step from its k-point to the true top, and the gap of 3.8 eV is DD-RSH-CAM's by our DFT code. DD-RSH-CAM's share of exact exchange falls from 100% at short range to 21% at long range, which is the inverse of the crystal's electronic permittivity, and is half way between at 0.4 Å.", "As the Fermi level rises through the gap, the defect's charge goes from 0 to −1. (0/−1) lies 1.12 eV above the valence-band top and 2.68 eV below the conduction-band bottom. No positive state was found to be stable in the gap (but no starting structure put a second hole into the first one's distortion).", "Counting from the valence-band top, the study from r²SCAN+rVV10's energies, in HSE06's gap of 3.0 eV, has (0/−1) at 1.09 eV. That puts (0/−1) 1.95 eV below HSE06's conduction-band bottom. That study's energy at a charge of 0 isn't plain r²SCAN's, whose self-interaction tends to spread a carrier. The trapped hole's energy is taken from its orbital, as calculated in the same structure without that carrier.", "At a charge of −1, it has 2 S at 2.25 Å and 2 Se at 2.39 Å, where Si had 2 S at 2.13 Å and 2 Se at 2.29 Å. At a charge of 0, with one unpaired electron and 46% of the atoms' spin on one S, it has 2 S at 2.25 to 2.31 Å and 2 Se at 2.36 Å, where Si had 2 S at 2.13 Å and 2 Se at 2.29 Å.", "With self-interaction taken out, the study in r²SCAN traps a hole 1.09 eV from the valence-band top, at a charge of 0. Methods can differ by half an eV or more on such a carrier, even on one structure."]}, "run_times": {"this_property": ["Our DFT code, r²SCAN DFPT permittivity and Born charges with their ground state (6 atoms, 96 k-points, 324-point k-mesh for the density and further k-points of its own for the field's response): 57 s on 4 vCPUs (AMD EPYC).", "Our DFT code, RPA@r²SCAN dielectric matrix at one q-point with its ground state (6 atoms, 4 k-points, 1,334 empty bands, 150 eV screening cutoff): 34 s on 16 vCPUs (Intel Xeon).", "Our DFT code, DD-RSH-CAM single point (6 atoms, 64 k-points): 30 s on 16 vCPUs (Intel Xeon).", "Our DFT code, DD-RSH-CAM's screened stand-in single point with band energies (6 atoms, 64 k-points, bands at 2 k-points): 22 s on 16 vCPUs (Intel Xeon).", "Our DFT code, r²SCAN single point, 2 runs (6 atoms): 6 s (64 k-points) and 10 s (288 k-points) on 4 vCPUs (AMD EPYC).", "Our DFT code, r²SCAN single point with band energies, 2 runs (6 atoms, 64 k-points): 6 s (bands at 11 k-points) and 10 s (bands at 95 k-points) on 4 vCPUs (AMD EPYC).", "Our DFT code, HSE06 single point with band energies (6 atoms, 64 k-points, bands at 2 k-points): 22 s on 16 vCPUs (Intel Xeon).", "Our DFT code, r²SCAN single point with band energies (6 atoms, 128 k-points, bands at 4 k-points): 6 s on 4 vCPUs (Intel Xeon).", "Our DFT code, r²SCAN DFPT Γ-point phonons, permittivity and Born charges with their ground state (6 atoms, 96 k-points, 324-point k-mesh for the density and further k-points of its own for the field's response): 41 s on 16 vCPUs (Intel Xeon).", "pydefect, finite-size charge corrections, 18 runs: 2 to 3 s each on 4 vCPUs (AMD EPYC), summing to 43 s.", "Its runs, timed or not, include those on the perfect crystal, and the semilocal search for the defect's structures."]}}